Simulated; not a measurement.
{"formula": "V3MnFe", "space_group": "C2/m", "property": "plasma frequency and Fermi velocity", "method": {"name": "r²SCAN", "program": "The DFT code and BoltzTraP2 26.3.1", "known_error": "In our tests on 28 metals, its plasma frequencies missed the measured ones by 13% in the median and were mostly too high, most of all in the magnets Fe and FeSn, at 1.7 and 2.6 times the measured."}, "notes": ["BoltzTraP2 interpolated the bands from 10192 irreducible k-points. The sums over the Fermi surface are at 300 K, without spin–orbit coupling. The plasma frequency is Drude's, unscreened. All electrons are taken to have one mean free path λ, which isn't calculated. Correlations that make electrons heavier are left out.", "These are the figures of the magnetic order that is given, and can change much with that order.", "The remaining notes are on the crystal's structure and ground state.", "r²SCAN puts the magnetic metals Cr, Fe and Co too low in energy beside many of their compounds, so one that has been made can seem unstable, most of all where that element is among its competing phases.", "r²SCAN can give a metal moments that are too large, or that the real one lacks, and can choose the wrong order."], "caution": "The crystal's structure or ground state is in some doubt; see the notes after the results.", "values": {"plasma_frequency_eV": 4.38, "rms_fermi_velocity_1e5_m_per_s": 3.33, "resistivity_times_mean_free_path_1e-16_ohm_m2": 10.5, "lowest_plasma_frequency_eV": 4.33, "highest_plasma_frequency_eV": 4.46, "resistivity_times_mean_free_path_along_best_axis_1e-16_ohm_m2": 9.97, "resistivity_times_mean_free_path_along_worst_axis_1e-16_ohm_m2": 10.9, "spin_polarisation_of_current_percent": -54}, "structure": {"cell": {"a": 8.804, "b": 4.092, "c": 7.048, "beta": 105.46}, "sites": [["V", "4i", 0.0561, 0, 0.3516], ["V", "4i", 0.2502, 0, 0.7535], ["V", "4i", 0.445, 0, 0.1482], ["Mn", "4i", 0.1503, 0, 0.049], ["Fe", "4i", 0.3507, 0, 0.4503]], "relaxed_in": "r²SCAN", "starting_structure": "a calculated one from the Alexandria database"}, "ground_state": {"method": "r²SCAN", "program": "dft", "energy_above_hull_meV_per_atom": 112, "magnetic_order": "ferrimagnetic", "kind_of_order_is_decided_in_this_method": false}, "notes_on_the_results": {"notes": ["The plasma frequency is 4.46 eV at 8° from the normal to the ab plane, 4.34 along b and 4.33 at 8° from a, with a root mean square of 4.38.", "The resistivity times λ is 9.97 × 10⁻¹⁶ Ω m² at 20° from the normal to the ab plane, 10.5 at 12° from [10−1] and 10.9 along b, with a harmonic mean of 10.5.", "The mean plasma frequency is 2.10 eV for the majority spin and 3.84 eV for the minority spin, which add in squares. In these sums the two spins have 0.57 and 0.24 states per eV and atom, with root-mean-square velocities of 1.91 and 5.37 × 10⁵ m/s. With one relaxation time, the current's spin polarisation is 54%, in favour of the minority spin.", "The remaining notes are on the crystal's structure and ground state.", "The magnetic order is undecided, since the lowest states are too close to rank with confidence."]}, "run_times": {"this_property": ["r²SCAN single point with band energies, 33 runs (10 atoms, 784 k-points, spin-polarised): from 30 s (bands at 566 k-points) to 53 s (bands at 567 k-points) on 16 vCPUs, summing to 23 min.", "BoltzTraP2, band interpolation and Boltzmann transport, 3 runs (10 atoms, 15 bands): from 9 s (160 irreducible k-points) to 14 s (1,214 irreducible k-points) on 4 vCPUs (AMD EPYC), summing to 33 s.", "BoltzTraP2, band interpolation and Boltzmann transport, 2 runs (10 atoms, 16 bands): 42 s (3,340 irreducible k-points) and 7.1 min (10,192 irreducible k-points) on 32 vCPUs (AMD EPYC).", "Together these used 10 vCPU-hours."]}}